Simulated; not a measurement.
{"formula": "AgAuTe4", "space_group": "P2/c", "property": "relaxed structure and ground state", "method": {"name": "r²SCAN+D4", "program": "dft", "in_general": "The crystal is relaxed with density functional theory in a plane-wave PAW code, using r²SCAN+D4, with spin. That is r²SCAN, a meta-GGA functional, with the D4 correction for dispersion forces. DFT starts from a learned potential's guess (PET-MAD or PET-OMat) where that lies near the starting structure, and from the starting structure too where the guess goes far. A few collinear magnetic orders are tried wherever a moment survives, and the relaxation keeps the starting symmetry unless such an order lowers it. All this is at 0 K, for perfectly ordered crystals, without zero-point energy, spin–orbit coupling or a Hubbard U. D4 adds an attraction between pairs of atoms, whose strength goes by their elements, their numbers of neighbours and their estimated charges, and a term for triples. For many elements the pairs' strength can change abruptly with the number of neighbours, which put steps of up to 40 meV per atom in the energies of their measured crystals as we scaled the cells. Such steps turned up with Be, Na, Mg, K, Ca, Cr, Mn, Fe, Co, Ni, Rb, Sr, Tc, Ru, Pd, In, Sn, Cs, Ba, Eu, Re, Os, Tl and Pb, though seldom with some of them. Smaller ones, of up to about 7 meV per atom, also turned up with some of the other elements, most often Mo and W."}, "structure": {"cell": {"a": 8.947, "b": 4.545, "c": 10.21, "beta": 123.99}, "sites": [["Ag", "2e", 0, 0.0213, 0.25], ["Au", "2b", 0.5, 0.5, 0], ["Te", "4g", 0.2044, 0.4665, 0.2051], ["Te", "4g", 0.3063, 0.1038, 0.0445]], "relaxed_in": "r²SCAN+D4", "starting_structure": "a measured one from the Crystallography Open Database", "before_relaxation": {"space_group": "P2/c", "cell": {"a": 8.864, "b": 4.478, "c": 10.178, "beta": 124.44}, "sites": [["Ag", "2e", 0, 0.0182, 0.25], ["Au", "2b", 0.5, 0.5, 0], ["Te", "4g", 0.2014, 0.4722, 0.2011], ["Te", "4g", 0.3089, 0.0955, 0.0455]]}}, "values": {"volume_Å3_per_atom": 28.68, "density_g_per_cm3": 7.87, "formation_energy_eV_per_atom": -0.084, "band_gap_eV": 0.0, "magnetic_order": "none"}, "measured": ["Measured at an unlisted temperature: a = 8.864 Å, b = 4.478 Å, c = 10.178 Å and β = 124.44° (TMPM. Tschermaks Mineralogische und Petrographische Mitteilungen 33, 203, 1984; COD 1509207). The relaxed volume is 3.3% larger. In the measured cell, the relaxed fractional coordinates put every atom within 0.05 Å of its measured place."], "notes_on_the_results": {"notes": ["Relaxed AgAuTe₄: space group P2/c, 12 atoms in the primitive cell, 28.68 Å³ per atom, 7.87 g/cm³", "Neighbours: Ag has 6 Te (2 at 2.77, 2 at 2.93 and 2 at 3.29 Å) [AgTe₆ octahedron, uneven bonds, angles 73 to 107°]. Au has 6 Te (2 at 2.68, 2 at 2.71 and 2 at 3.41 Å) [AuTe₄ square, angles 85 to 95°]. Te1 has 1 Au at 2.68 Å, 1 Te at 2.81 Å and 2 Ag at 2.93 and 3.29 Å. Te2 has 2 Au at 2.71 and 3.41 Å, 1 Ag at 2.77 Å and 1 Te at 2.81 Å.", "Formation energy: −0.084 eV per atom, from fcc Ag (space group Fm-3m), fcc Au (space group Fm-3m) and trigonal Te (space group P3_121).", "Magnetism: no moments. No lower state came from starting with parallel spins.", "Band gap (r²SCAN+D4): none, as the valence and conduction bands overlap, by at least 0.17 eV. The density of states at the Fermi level, averaged over about 0.1 eV, is 0.03 per eV per atom."]}, "run_times": {"this_calculation": ["r²SCAN+D4 single point, 2 runs (12 atoms): 11 s (100 k-points, light settings) and 15 s (32 k-points, spin-polarised) on 4 vCPUs (AMD EPYC).", "r²SCAN+D4 single point, 3 runs (12 atoms): from 10 s (270 k-points) to 13 s (100 k-points, spin-polarised, light settings) on 16 vCPUs, summing to 36 s.", "r²SCAN+D4 relaxation (12 atoms, 112 k-points, 7 steps): 50 s on 16 vCPUs (Intel Xeon).", "r²SCAN+D4 single point with band energies, 3 runs (12 atoms, 144 k-points): from 10 s (bands at 39 k-points) to 61 s (bands at 213 k-points) on 16 vCPUs, summing to 82 s.", "Together these used 47 vCPU-minutes."]}}